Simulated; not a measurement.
{"formula": "HfNF", "space_group": "R-3m", "property": "refractive index and optical absorption", "method": {"name": "r²SCAN by independent particles, moved to HSE06's gap, without excitons, local fields, phonons or spin–orbit coupling", "program": "dft", "known_error": "In our tests on 54 crystals with direct gaps over 1.2 eV, it missed the refractive index measured below the gap by 3% on average, while Abbe numbers were about a quarter too high, and absorption near the edge was often only half the measured."}, "notes": ["The onsets share the error of HSE06's gap. In our tests on 150 semiconductors to which it gave 1 to 4 eV, HSE06 missed the measured gap by 0.3 eV on average, and was up to about 1 eV too narrow in ionic ones.", "Coordinates of k are in the reciprocal axes of the conventional cell.", "The remaining notes are on the crystal's structure and ground state.", "The gap in r²SCAN is typically 20 to 30% too narrow, by our tests."], "values": {"refractive_index_at_long_wavelengths": 2.25, "electronic_permittivity": 5.08, "refractive_index_at_589_nm": 2.31, "refractive_index_at_589_nm_by_polarisation": {"across c": 2.35, "along c": 2.23}, "birefringence_at_long_wavelengths": 0.108, "birefringence_at_589_nm": 0.118, "abbe_number": 29, "onset_of_direct_absorption_at_1_per_μm_eV": 3.81, "onset_above_band_gap_eV": 0.17, "onset_of_direct_absorption_at_10_per_μm_eV": 5.08, "direct_absorption_at_589_nm_per_μm": 0, "efficiency_of_an_ideal_solar_cell_0.5_μm_thick_by_direct_absorption_percent": 0.5}, "structure": {"cell": {"a": 3.622, "c": 18.231}, "sites": [["Hf", "6c", 0, 0, 0.2362], ["N", "6c", 0, 0, 0.1193], ["F", "6c", 0, 0, 0.3662]], "relaxed_in": "r²SCAN", "starting_structure": "a calculated one from the Alexandria database"}, "ground_state": {"method": "r²SCAN", "program": "dft", "energy_above_hull_meV_per_atom": 51, "magnetic_order": "none"}, "notes_on_the_results": {"notes": ["Every transition is moved up by 0.79 eV, which makes the least direct gap 3.64 eV, as in HSE06. That is also its band gap.", "The transition across r²SCAN's least direct gap, at a point near k = (0.33, 0.33, 0), is weak: its Kane energy 2|p|²/m is 0.08 eV, as a mean over polarisations (0.00 across c and 0.25 along c). The first transition at that point whose mean Kane energy is 1 eV or more lies 2.49 eV higher.", "Some polarisation reaches 1 per μm at 3.64 eV, and at 4.82 eV all of them do, a spread of 1.18 eV. By axis, it is first reached at 4.82 eV across c and 3.64 eV along c.", "Up to 11 eV, the mean ε₂, smoothed by 0.1 eV, has peaks of 4.9 at 5.6 eV, 7.6 at 6.7 eV, 7.3 at 8.9 eV and 7.1 at 10.5 eV.", "The remaining notes are on the crystal's structure and ground state.", "The crystal lies 51 meV per atom above another structure of this formula, one built by analogy with a form of ZrNF, in space group P2_1/c."]}, "run_times": {"this_property": ["HSE06 single point with band energies (6 atoms, 196 k-points, bands at 2 k-points): 16 s on 16 vCPUs (AMD EPYC).", "r²SCAN single point with independent-particle optics (6 atoms, 256 k-points, 65 bands, k·p interpolation between the k-points): 25 s on 4 vCPUs (AMD EPYC).", "r²SCAN single point with independent-particle optics (6 atoms, 256 k-points, 1 k-point for the optics, 20 empty bands): 6 s on 4 vCPUs (AMD EPYC).", "Together these used 6.3 vCPU-minutes."]}}